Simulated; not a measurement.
{"fragment": "H", "formula": "H", "covered_by": "PhEt*, 2 in the cell, or 1.1 a nm²", "abbreviations": {"PhEt": "ethylbenzene, C8H10"}, "face": "Mo(110)", "about": "Part of a network of reactions for the thermal atomic layer deposition of Mo on itself. The slab was cut from the crystal at rev-vdW-DF2's lattice (a = 3.149 Å), and is 6.7 Å thick, with its lowest 50% of atoms held. In rev-vdW-DF2's tests of this slab with Cl, CO and an adatom, a finer k-mesh than the energies' moved an energy of adsorption by up to 0.03 eV (1.5%), a wider cell (where the site was the same) by 0.02 eV (0.8%), and more held layers by 0.02 eV (0.9%), where the percentages are of those energies' mean size. ", "method": "Plane-wave PAW DFT in our DFT code. rev-vdW-DF2 made the structures and vibrations, from starts that learned potentials proposed, and r²SCAN+rVV10, optB88-vdW and RPBE are single points on those structures. optB88-vdW is close kin to rev-vdW-DF2, so their agreement shows little. RPBE has no dispersion, so it binds large fragments too weakly, to the slab and to each other. A star marks what is adsorbed. Energies are electronic, with no zero-point energy unless they say so. PET-MAD ran with D3 dispersion. The slab is Mo100, with its lowest 50 atoms held, in a cell of 1.75 nm² by 25 Å, with a dipole correction. Its k-mesh is 2×2 shifted for structures and 3×3 for energies, which are extrapolated from a Gaussian smearing of 0.2 eV. Each energy had a search for lower electronic states. rev-vdW-DF2's also tested for a magnet, and the other methods have spin only where it found one. In a bond or a structure the slab's atoms are marked (s) and the layer's (l), and z is from the slab's highest atom under the layer alone. Atoms count as bonded within 1.22 times the sum of their covalent radii plus 0.1 Å, and hollows of different stacking aren't told apart. Wavenumbers are with the slab held still, so by the reduced mass the stretch of a bond to one of its atoms is too low, by up to about half where that atom is much the lighter. The layer is held still too, so the stretch of a heavy atom's bond to one of its light atoms can be several times too low. The layer's copies are spectators, and whatever the equation names is added to them. Every structure has that same count, which stay whole on the slab but are arranged anew, and its energy is taken against the layer alone, as its own search arranged it, which needn't be the lowest way. What is added can squeeze the spectators into the rest of a small cell, which can cost more than on a wide face at this coverage. Only a metal atom that is added, bare or in a complex, may bond to spectators, and not if one of its ligands is their like. Any other bond to one counts as another species, and so as another step. Whether such a layer would form, or last at a process's temperature, isn't tested here.", "the_layer_alone_in_rev-vdW-DF2": {"copies_by_their_bonds": {"C to 1 Mo (×3); C to 2 Mo (×2); C to 3 Mo": 2}}, "known_errors": ["Against 9 binding energies of H, O and small molecules on Ru, Rh and Ir, derived from measurements, the mean absolute error was 0.33 eV (29% of the mean size) in rev-vdW-DF2, 0.49 (43%) in r²SCAN+rVV10, 0.33 (29%) in optB88-vdW and 0.29 (25%) in RPBE. In rev-vdW-DF2, all of them were too strong. RPBE's error is mostly that of NH₃ and two alkanes, which it binds too weakly or not at all. In rev-vdW-DF2, 7 differences between them of over 0.2 eV (0.61 on average) were 25% off, and 100% had the right sign. So rev-vdW-DF2 missed our pass mark (0.2 eV and 25%, with differences under 50% off and 85% right in sign). Trends between faces are barely tested. No measured case had a halogen, a precursor or a large ligand, or was on Mo or a compound.", "That check is of clean faces. Among spectators only two values were checked, water's binding among O on Ru and CO's barrier to burning among O on Rh (with 0.44 of a layer, against the measured 0.5), and the mean absolute error was 0.18 eV (20% of the mean size) in rev-vdW-DF2, 0.33 (37%) in r²SCAN+rVV10, 0.18 (21%) in optB88-vdW and 0.27 (30%) in RPBE. These are too few for a pass.", "A lower arrangement may exist. A fragment that is no step's reactant has seldom had such a start.", "Of 161 random states and tops on covered faces, a search twice as long from another seed found one lower by over 0.1 eV for 29 (18%), by 1.12 eV at most, and only a higher one for 25. It found one for 1 of the 2 that had none.", "In 14 random cases with no spin in the narrower cells, VASP's r²SCAN+rVV10 gave the saddles' heights over their two ends within 0.008 eV of this program's on average (1.0% of their mean size), and 0.04 eV at worst."], "search": "The learned potential PET-MAD relaxed 56 starts, and then 32 changes to the lowest. Another learned potential relaxed the lowest again. DFT relaxed 4 of the proposed structures.", "reaction": "0.5 H2(g) → H*", "its_energy_eV": {"covered": {"rev-vdW-DF2": -0.7, "r²SCAN+rVV10": -0.8, "optB88-vdW": -0.67, "RPBE": -0.59, "range": "0.21 eV, 30% of their mean size (0.13 eV without RPBE)", "signs": "agree"}, "clean": {"rev-vdW-DF2": -0.7, "r²SCAN+rVV10": -0.81, "optB88-vdW": -0.67, "RPBE": -0.58}}, "rise_from_the_clean_face_eV": {"rev-vdW-DF2": 0.01, "r²SCAN+rVV10": 0.01, "optB88-vdW": 0.01, "RPBE": -0.01, "range": "0.02 eV, of values near zero (0.00 eV without RPBE)", "signs": "too near zero to tell"}, "in_rev-vdW-DF2": {"bonded": "H to 3 Mo", "bonded_on_the_clean_face": "H to 3 Mo", "bonds_to_the_slab_Å": {"H1–Mo(s)": [1.94, 2.04, 2.05]}, "bader_charge_e": -0.47, "work_function_eV": {"the_layer_alone": 3.9, "with_it": 3.87}, "wavenumbers_cm-1": "745 779 1134", "to_the_nearest_spectators_Å": ["H1–H(l) 4.52", "H1–H(l) 4.76"], "structure_Å": "H1 0.00 0.00 1.02; Mo(s) -0.34 -1.67 -0.11; Mo(s) -1.28 0.91 -0.12; Mo(s) 1.46 0.88 -0.10; H(l) -4.28 1.00 2.10; H(l) 0.73 4.49 2.43"}, "notes": ["Some of the clean face's values are from a cell of another width."], "run_times": ["a search for a fragment's layers with the learned potential PET-MAD (226 atoms): 3,383 s on 16 vCPUs (AMD EPYC).", "anneals by molecular dynamics, and relaxations with a learned potential, and not DFT (136 atoms): 85 s on one shared H100.", "relaxations with a learned potential, and not DFT, 2 runs (136 to 137 atoms): 2 to 3 s each on one shared H100.", "rev-vdW-DF2 relaxation of a slab in our DFT code, 8 runs (136 to 137 atoms): 273 to 771 s each on 16 vCPUs (AMD EPYC, Intel Xeon).", "a run of our DFT code that needed more memory (136 atoms): 284 s on 16 vCPUs (AMD EPYC).", "rev-vdW-DF2 single point on a slab in our DFT code, with a search for lower electronic states (136 atoms): 433 s on 32 vCPUs (Intel Xeon).", "a search for a fragment's poses with the learned potential PET-MAD (101 atoms): 42 s on 16 vCPUs (AMD EPYC).", "a search for a fragment's poses among spectators with the learned potential PET-MAD (137 atoms): 196 s on 16 vCPUs (AMD EPYC).", "rev-vdW-DF2 single point on a slab in our DFT code, with a search for lower electronic states, 3 runs (136 to 137 atoms): 87 to 1,272 s each on 16 vCPUs (Intel Xeon).", "r²SCAN+rVV10 single point on a slab in our DFT code, with a search for lower electronic states, 2 runs (136 to 137 atoms): 367 to 457 s each on 16 vCPUs (AMD EPYC).", "optB88-vdW single point on a slab in our DFT code, with a search for lower electronic states, 2 runs (136 to 137 atoms): 118 to 135 s each on 16 vCPUs (AMD EPYC).", "RPBE single point on a slab in our DFT code, with a search for lower electronic states, 2 runs (136 to 137 atoms): 111 to 229 s each on 16 vCPUs (AMD EPYC, Intel Xeon).", "rev-vdW-DF2 force constants of an adsorbate by finite differences in our DFT code (137 atoms): 274 s on 16 vCPUs (AMD EPYC)."]}